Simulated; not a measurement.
{"title": "Infrared bands before and after a step. Later ligand exchange, on amorphous SiO₂ with 4.1 OH per nm²: first HfCl₄ binds at O–H and loses Cl as HCl; then the grafted group loses Cl as HCl to another O–H; and in this step the grafted group loses Cl as HCl to another O–H", "sort": "later ligand exchange", "process": "Steps of this sort occur in a precursor's half-cycle of atomic layer deposition. These molecules and this surface are one of many combinations that were calculated for comparison, and need not be a working process.", "equation": "O–H* + (O)₂HfCl₂* → (O)₃HfCl* + HCl", "notation": "A star marks what is bound to the surface. The atoms before a grafted atom count the surface's hydrogens that its ligands have taken, and it may be bonded to more.", "surface": "amorphous SiO₂ with 4.1 OH per nm², carrying the product of O–H* + HfCl₄ → O–HfCl₃* + HCl, and then of O–H* + O–HfCl₃* → (O)₂HfCl₂* + HCl. Its Hf atom is bonded to two O and one OH of the face's own", "molecules": ["HfCl₄, hafnium tetrachloride", "HCl, hydrogen chloride"], "series": [{"series": "on several surfaces: first HfCl₄ binds at X–H and loses Cl as HCl; then the grafted group loses Cl as HCl to another X–H; and in this step the grafted group loses Cl as HCl to another X–H", "what_changes": "the surface", "here": "amorphous SiO₂ with 4.1 OH per nm²"}, {"series": "on amorphous SiO₂ with 4.1 OH per nm²: first MCl₄ binds at O–H and loses Cl as HCl; then the grafted group loses Cl as HCl to another O–H; and in this step the grafted group loses Cl as HCl to another O–H", "what_changes": "the central atom M", "here": "Hf"}, {"series": "on amorphous SiO₂ with 4.1 OH per nm²: first HfL₄ binds at O–H and loses L as HL; then the grafted group loses L as HL to another O–H; and in this step the grafted group loses L as HL to another O–H", "what_changes": "the ligand L", "here": "Cl"}, {"series": "on amorphous SiO₂ with 4.1 OH per nm²: HfCl₄ loses one Cl after another, the first as it arrives from the gas", "what_changes": "the number of ligands already lost", "here": 2}], "method": {"structures": "The slab was cut from a glass that the learned potential PET-MAD-S 1.6 quenched from the melt, and that r²SCAN+rVV10 relaxed to zero stress. Its lower part is held, and the cut bonds there are capped with H or OH. That potential chose which silanols to condense, and annealed the top, and r²SCAN+rVV10 then chose among several forms. This is one patch of 1.5 nm² of one glass, whose sites differ from each other and from other patches'. It has strained small rings, and hollows about 5 Å deep. The first exchange was kept to silanols with another Si's within 3.2 Å, so that a second is in reach. A learned potential (or in a few steps a rule) proposed the step's product, and r²SCAN+rVV10 in our DFT code relaxed it and the surface before the step. Lower forms may exist. The periodic cell is 12.05 by 12.04 Å at 91°, with about 10 Å of vacuum along z. For this record each method relaxed all but the 34 held atoms again, in that same cell, by our quasi-Newton optimiser on VASP's forces, to 0.015 eV/Å unless a doubt says otherwise.", "dft": "Plane-wave PAW DFT in VASP 6.6.1, with a cutoff of 520 eV, the Γ point alone, Gaussian smearing of 0.01 eV, a dipole correction, and no spin unless a note says so. A value is r²SCAN+rVV10's unless it names another method.", "vibrations": "Each method's force constants are from central differences of its forces, at ±0.03 Å, or ±0.015 Å for an H on C, N, O, F or another H. Only the atoms whose positions are listed move: the added and the reacting groups, some other groups whose bond to H the step stretches, shortens or turns, and some of the atoms that hold them. The others are held in place, and atoms that a translation of the slab relates share their constants.", "bands": "A band gathers nearby modes with one assignment, and gives their summed intensity and their mean wavenumber, weighted by the intensities of r²SCAN+rVV10's modes. Another method's modes, and those with every moving H replaced by D, are matched by overlap, and left out where that is poor. Modes under 300 cm⁻¹ aren't given, nor the slab's own, nor most that are dark because like groups move out of phase. A band's coupling is the kinetic energy that the held neighbours would have as free masses, as a share of its own. It's stated from 4%, where the band is less sure, and the band is left out from 8%, or from 30% for a ligand's own motion. Some that are given still lie among the slab's own phonons, and would mix with them.", "assignments": "Our code makes the assignments, by each bond's share of the potential energy and the bends' kinetic energies. Shares are rough for bends, and for bonds in a ring or a bridge, so a name with a share under half is unsure too. “On” lists a group's bonded neighbours, and a dash says nothing of a bond's order. Symmetric and antisymmetric compare a bridge's bonds to like atoms, and otherwise the like bonds of the atom that is named first. A skeletal bend changes the directions of the named atom's bonds to heavy atoms. Its share is scaled down above 1100 cm⁻¹, where such motion is mostly recoil. A group is called hydrogen-bonded if its H points towards a C, N, O or F within 2.2 Å, and weakly so within 2.6 Å. Those limits are 2.3 and 2.9 Å for a heavier chalcogen or halogen, and 1.8 and 2.05 Å for a hydride. A force constant is the Cartesian one between the bond's two atoms, along the bond, and not a valence one.", "intensities": "An intensity is the usual double-harmonic one, per mole of cells, for only the named directions of the field. The normal one is from the slope of the whole cell's dipole, so it includes the slab's screening, and is that for a field in the vacuum. That slope is found from the forces in fields of ±0.1 V/Å in PBEsol, and otherwise from the displacements. The in-plane one sums both directions, from PBEsol's Born charges by perturbation theory, with no dipole correction. These are rough on so few k-points, and what their sum misses zero by is taken off the slab's own heavy atoms. ", "anharmonicity": "“With anharmonicity” is an estimate for stretches of H, which takes each bond as a Morse oscillator whose exponent is from DFT's forces at ±0.06 Å, with one exponent for all of a carbon's H. It's rough for hydrogen-bonded groups."}, "known_errors": ["Against 27 measured bands of groups on oxides and nitrides, mostly as powders or films, r²SCAN+rVV10's wavenumbers (with anharmonicity for stretches of H, and otherwise harmonic) are a median 1.5% off, or 27 cm⁻¹, with 11 too high. 25 are within 6%, and the worst is 9% off. Of 24 differences of 20 cm⁻¹ or more between like bands, 19 have the right sign, and their median error is 60%. 2 more measured bands couldn't be matched with a calculated one. 1 hadn't finished, and couldn't turn the verdict. That missed our marks, which were a median of 2.5%, nine in ten within 6%, four signs in five, and differences to 50%.", "Intensities weren't checked on surfaces. In 21 measured bands of 8 small gases, r²SCAN+rVV10's are a median 18% off, and lie between 0.7 and 1.6 times the measured ones, which are themselves unsure by 10 to 20%.", "The former's intensities of over 10 km/mol changed by a median of under 1% (at most 87%).", "The former's intensities of over 10 km/mol changed by a median 3% (at most 25%).", "Wavenumbers are unscaled, and are for this one structure at rest, with its periodic images moving in phase. Overtones, Fermi resonances, line widths, temperature, other conformers and sites, and coupling to groups that are held are all left out."], "before_the_step": {"moving_atoms": "HfSi₄H₂O₄Cl₂", "modes_given": "11 of 39", "bands": [{"assignment": "O–H stretch of weakly hydrogen-bonded OH on Hf and Si", "at": "O98", "modes": 1, "harmonic_per_cm": {"r²SCAN+rVV10": 3646, "rev-vdW-DF2": 3505, "PBEsol": 3455}, "with_anharmonicity_per_cm": 3447, "harmonic_with_D_per_cm": 2654, "bond_Å": {"r²SCAN+rVV10": 0.971, "rev-vdW-DF2": 0.983, "PBEsol": 0.986}, "force_constant_eV_per_Å2": 45.1, "hydrogen_bond": "2.37 Å from H to Cl"}, {"assignment": "O–H stretch of hydrogen-bonded OH on Si", "at": "O92", "modes": 1, "harmonic_per_cm": {"r²SCAN+rVV10": 3611, "rev-vdW-DF2": 3472, "PBEsol": 3414}, "with_anharmonicity_per_cm": 3385, "harmonic_with_D_per_cm": 2631, "bond_Å": {"r²SCAN+rVV10": 0.969, "rev-vdW-DF2": 0.981, "PBEsol": 0.986}, "force_constant_eV_per_Å2": 44.7, "hydrogen_bond": "2.13 Å from H to Cl"}, {"assignment": "Si–O stretch of O on Hf and Si", "at": "O95", "share_percent": 54, "mixed_with": "symmetric Hf–O stretch of O on Hf and Si (21%); motion of the slab's own bonds (17%)", "modes": 1, "harmonic_per_cm": {"r²SCAN+rVV10": 1122, "rev-vdW-DF2": 1087, "PBEsol": 1091}, "harmonic_with_D_per_cm": 1121, "bond_Å": {"r²SCAN+rVV10": 1.597, "rev-vdW-DF2": 1.609, "PBEsol": 1.61}, "force_constant_eV_per_Å2": 27.8}, {"assignment": "bend of OH on Hf and Si", "at": "O98", "share_percent": 52, "mixed_with": "Si–O stretch of O on Hf and Si (16%)", "modes": 1, "harmonic_per_cm": {"r²SCAN+rVV10": 1031, "rev-vdW-DF2": 1000}}, {"assignment": "Si–O stretch of O on Hf and Si", "at": "O96", "share_percent": 31, "mixed_with": "bend of OH on Hf and Si (22%); Si–O stretch of OH on Si (17%)", "modes": 1, "harmonic_per_cm": {"r²SCAN+rVV10": 1016, "rev-vdW-DF2": 986}, "bond_Å": {"r²SCAN+rVV10": 1.604, "rev-vdW-DF2": 1.616, "PBEsol": 1.614}, "force_constant_eV_per_Å2": 26.7}, {"assignment": "Si–O stretch of OH on Si", "at": "O92", "share_percent": 55, "mixed_with": "Si–O stretch of O on Hf and Si (21%)", "modes": 1, "harmonic_per_cm": {"r²SCAN+rVV10": 1004, "rev-vdW-DF2": 976, "PBEsol": 989}, "harmonic_with_D_per_cm": 985, "normal_intensity_km_per_mol": {"r²SCAN+rVV10": 0.1, "rev-vdW-DF2": 0.8, "PBEsol": 2.0}, "bond_Å": {"r²SCAN+rVV10": 1.602, "rev-vdW-DF2": 1.615, "PBEsol": 1.609}, "force_constant_eV_per_Å2": 30.9}, {"assignment": "bend of OH on Si", "at": "O92", "share_percent": 77, "modes": 1, "harmonic_per_cm": {"r²SCAN+rVV10": 898, "rev-vdW-DF2": 884, "PBEsol": 887}}, {"assignment": "Si–O stretch of OH on Hf and Si", "at": "O98", "modes": 1, "harmonic_per_cm": {"r²SCAN+rVV10": 811, "rev-vdW-DF2": 780, "PBEsol": 794}, "bond_Å": {"r²SCAN+rVV10": 1.682, "rev-vdW-DF2": 1.696, "PBEsol": 1.689}, "force_constant_eV_per_Å2": 17.6}, {"assignment": "bend of OH on Hf and Si", "at": "O98", "share_percent": 57, "mixed_with": "torsion of OH on Si (39%)", "coupling_percent": 4, "modes": 1, "harmonic_per_cm": {"r²SCAN+rVV10": 513, "rev-vdW-DF2": 503, "PBEsol": 536}, "harmonic_with_D_per_cm": 384}, {"assignment": "torsion of OH on Si", "at": "O92", "share_percent": 54, "mixed_with": "bend of OH on Hf and Si (44%)", "modes": 1, "harmonic_per_cm": {"r²SCAN+rVV10": 490, "rev-vdW-DF2": 477, "PBEsol": 509}, "harmonic_with_D_per_cm": 363, "normal_intensity_km_per_mol": {"r²SCAN+rVV10": 0.1, "rev-vdW-DF2": 0.1, "PBEsol": 0.0}}, {"assignment": "Hf–Cl stretch of Cl on Hf", "at": "Cl101", "coupling_percent": 7, "modes": 1, "harmonic_per_cm": {"r²SCAN+rVV10": 397, "rev-vdW-DF2": 387, "PBEsol": 393}, "harmonic_with_D_per_cm": 399, "bond_Å": {"r²SCAN+rVV10": 2.309, "rev-vdW-DF2": 2.317, "PBEsol": 2.305}, "force_constant_eV_per_Å2": 16.2}], "strongest_left_out_for_their_coupling": ["Hf–Cl stretch of Cl on Hf", "skeletal bend at Hf on two Cl and three O", "Hf–O stretch of OH on Hf and Si"], "agreement": "rev-vdW-DF2's wavenumbers lie a mean 2.9% below r²SCAN+rVV10's, and it agrees on the order of 13 of 13 pairs of bands 20 to 200 cm⁻¹ apart. PBEsol's wavenumbers lie a mean 1.2% below r²SCAN+rVV10's, and it agrees on the order of 8 of 8 pairs of bands 20 to 200 cm⁻¹ apart."}, "after_the_step": {"moving_atoms": "HfSi₄HO₄Cl", "modes_given": "6 of 33", "bands": [{"assignment": "O–H stretch of OH on Si", "at": "O92", "modes": 1, "harmonic_per_cm": {"r²SCAN+rVV10": 3852, "rev-vdW-DF2": 3726, "PBEsol": 3753}, "with_anharmonicity_per_cm": 3668, "harmonic_with_D_per_cm": 2805, "bond_Å": {"r²SCAN+rVV10": 0.959, "rev-vdW-DF2": 0.97, "PBEsol": 0.97}, "force_constant_eV_per_Å2": 50.8}, {"assignment": "Si–O stretch of O on Hf and Si", "at": "O95 O96", "share_percent": 63, "mixed_with": "symmetric Hf–O stretch of O on Hf and Si (22%)", "modes": 1, "harmonic_per_cm": {"r²SCAN+rVV10": 1096, "rev-vdW-DF2": 1063, "PBEsol": 1070}, "harmonic_with_D_per_cm": 1096, "bond_Å": {"r²SCAN+rVV10": 1.61, "rev-vdW-DF2": 1.623, "PBEsol": 1.621}, "force_constant_eV_per_Å2": 26.1}, {"assignment": "Si–O stretch of O on Hf and Si", "at": "O95 O96", "share_percent": 74, "mixed_with": "antisymmetric Hf–O stretch of O on Hf and Si (22%)", "modes": 1, "harmonic_per_cm": {"r²SCAN+rVV10": 996, "rev-vdW-DF2": 963, "PBEsol": 970}, "harmonic_with_D_per_cm": 996, "bond_Å": {"r²SCAN+rVV10": 1.612, "rev-vdW-DF2": 1.625, "PBEsol": 1.624}, "force_constant_eV_per_Å2": 25.8}, {"assignment": "Si–O stretch of OH on Si", "at": "O92", "share_percent": 77, "mixed_with": "motion of the slab's own bonds (17%)", "modes": 1, "harmonic_per_cm": {"r²SCAN+rVV10": 952, "rev-vdW-DF2": 924, "PBEsol": 937}, "harmonic_with_D_per_cm": 931, "bond_Å": {"r²SCAN+rVV10": 1.624, "rev-vdW-DF2": 1.636, "PBEsol": 1.63}, "force_constant_eV_per_Å2": 27.7}, {"assignment": "Si–O stretch of O on Hf and Si", "at": "O98", "mixed_with": "antisymmetric Hf–O stretch of O on Hf and Si (15%)", "modes": 1, "harmonic_per_cm": {"r²SCAN+rVV10": 928, "rev-vdW-DF2": 895, "PBEsol": 905}, "harmonic_with_D_per_cm": 927, "bond_Å": {"r²SCAN+rVV10": 1.626, "rev-vdW-DF2": 1.639, "PBEsol": 1.636}, "force_constant_eV_per_Å2": 23.6}, {"assignment": "bend of OH on Si", "at": "O92", "share_percent": 68, "mixed_with": "motion of the slab's own bonds (17%)", "coupling_percent": 5, "modes": 1, "harmonic_per_cm": {"r²SCAN+rVV10": 851, "rev-vdW-DF2": 828, "PBEsol": 819}}], "strongest_left_out_for_their_coupling": ["Hf–Cl stretch of Cl on Hf", "skeletal bend at Hf on Cl and three O", "Hf–O stretch of O on Hf and Si"], "agreement": "rev-vdW-DF2's wavenumbers lie a mean 3.1% below r²SCAN+rVV10's, and it agrees on the order of 9 of 9 pairs of bands 20 to 200 cm⁻¹ apart. PBEsol's wavenumbers lie a mean 2.6% below r²SCAN+rVV10's, and it agrees on the order of 9 of 9 pairs of bands 20 to 200 cm⁻¹ apart."}, "difference_spectrum": {"about": "r²SCAN+rVV10's harmonic spectrum of the moving groups alone, after the step less before, for a field along the normal, with Gaussian lines 20 cm⁻¹ wide at half height. These are its largest peaks above 1060 cm⁻¹ that come from the bands given, each as the km/mol of one line of the same height. A band that only shifts makes a loss beside a gain, though one of the two can be too low or too weak to be listed. Gases aren't included. Nor are any groups that were held, whose intensities can change by as much or more, as an adsorbate screens or turns them.", "peaks": [{"per_cm": 3852, "mostly": "O–H stretch of OH on Si"}, {"per_cm": 3646, "mostly": "O–H stretch of weakly hydrogen-bonded OH on Hf and Si"}, {"per_cm": 3611, "mostly": "O–H stretch of hydrogen-bonded OH on Si"}, {"per_cm": 1122, "mostly": "Si–O stretch of O on Hf and Si"}, {"per_cm": 1095, "mostly": "Si–O stretch of O on Hf and Si"}], "held_groups": "By PBEsol's forces in fields of ±0.1 V/Å, and with each bond as a local mode, the held bonds' stretches' summed normal intensity goes from 13 to 16 km/mol for 2 O–H."}, "run_times": ["r²SCAN+rVV10 relaxation in VASP, after a rough warm-up in PBEsol, 2 runs (100 to 102 atoms): 872 to 1,501 s each on 32 vCPUs (AMD EPYC).", "r²SCAN+rVV10 force constants and dipole derivatives by finite differences in VASP, after a rough warm-up in PBEsol, 12 runs (100 to 102 atoms): 1,174 to 5,235 s each on 32 vCPUs (AMD EPYC, Intel Xeon).", "rev-vdW-DF2 relaxation in VASP, after a rough warm-up in PBEsol, 2 runs (100 to 102 atoms): 1,280 to 1,578 s each on 16 vCPUs (AMD EPYC).", "rev-vdW-DF2 force constants and dipole derivatives by finite differences in VASP, after a rough warm-up in PBEsol, 11 runs (100 to 102 atoms): 982 to 7,097 s each on 16 vCPUs (AMD EPYC, Intel Xeon).", "PBEsol relaxation in VASP, after a rough warm-up in PBEsol, 2 runs (100 to 102 atoms): 825 to 1,050 s each on 16 vCPUs (AMD EPYC).", "PBEsol force constants and dipole derivatives by finite differences in VASP, after a rough warm-up in PBEsol, 11 runs (100 to 102 atoms): 435 to 2,954 s each on 16 vCPUs (AMD EPYC, Intel Xeon).", "PBEsol Born charges by perturbation theory in VASP, after a rough warm-up in PBEsol, 2 runs (100 to 102 atoms): 2,331 to 8,600 s each on 16 vCPUs (AMD EPYC).", "PBEsol forces in two fields along the normal in VASP, after a rough warm-up in PBEsol, 2 runs (100 to 102 atoms): 320 to 425 s each on 16 vCPUs (AMD EPYC)."]}